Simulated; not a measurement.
{"formula": "YOF", "space_group": "P2_1/c", "property": "point defect", "of": {"defect": "Cr on Y's site"}, "method": {"name": "r²SCAN supercell at one k-point, searched from several starting structures in PBEsol, corrected for its size, and set against HSE06's band edges", "program": "VASP 6.6.1, with our DFT code for the band edges and the permittivity, and pydefect 0.10.1 for the correction", "known_error": "Twenty-nine levels of Ti to Cu, nearly all in tetrahedral semiconductors, were 0.2 eV from measured ones on average, but both in gaps of over 3.5 eV were 0.8 too high; formation energies were 0.5 eV off for Schottky and Frenkel pairs, nearly all in halides, and a like calculation of neutral oxygen vacancies was 0.8 eV off."}, "notes": ["Charges from +3 to −3 were calculated, in a supercell of 72 atoms whose images lie 10.2 Å apart. There, at one mean-value k-point, away from Γ, VASP relaxed 41 defect structures with PBEsol, and then, with r²SCAN, the best at each charge that the defect held. A relaxation stops, often at its first step in the second functional, once it is predicted to gain under 4 meV more in the first or 8 meV in the second, and that gain is counted. One that runs out of steps may have up to 50 meV left. The size correction (after Kumagai and Oba) uses a static permittivity of 7.5 to 11.3 by axis.", "Only the nearest neighbours are listed, so longer bonds may be left out.", "The remaining notes are on the crystal's structure and ground state.", "The gap in r²SCAN is typically 20 to 30% too narrow, by our tests."], "caution": "Some of these results are doubtful; see the notes after them.", "structure": {"cell": {"a": 5.607, "b": 5.502, "c": 5.596, "beta": 99.7}, "sites": [["Y", "4e", 0.1953, 0.0245, 0.2863], ["O", "4e", 0.036, 0.7478, 0.51], ["F", "4e", 0.4468, 0.1868, 0.6422]], "relaxed_in": "r²SCAN", "starting_structure": "a calculated one from the Alexandria database"}, "values": {"stable_charges": null, "transition_levels": null, "formation_energy_with_fermi_level_at_valence_band_top_eV": null, "formation_energy_with_fermi_level_in_mid_gap_eV": null}, "ground_state": {"method": "r²SCAN", "program": "our DFT code", "energy_above_hull_meV_per_atom": 6, "magnetic_order": "none"}, "notes_on_the_results": {"notes": ["The band edges are HSE06's, by our DFT code, 6.7 eV apart. Aligned by the mean electrostatic potential, HSE06's valence-band top lies 0.74 eV below r²SCAN's, and its conduction-band bottom 0.32 eV above r²SCAN's, whose gap is 5.60 eV with the supercell's settings. Unless it is said below, a deep level stays put while those edges move, so its depth changes by that edge's shift.", "The defect's levels aren't settled, since at a charge of +3 and +2 a run didn't finish or didn't settle.", "The study goes on without counting those runs of the defect, so none of the numbers below is settled. That leaves no calculated state at a charge of +3, though one there may be stable. It may lie far lower, so any formation energy below may be far too high, and any charge beyond those that were calculated is a guess. As the Fermi level rises through the gap, the defect's charge goes from +2 to +1, then 0, then −1, then −2, then −3. (+2/+1) lies 0.92 eV above the valence-band top and 5.74 eV below the conduction-band bottom. (+1/0) lies 2.02 eV above the valence-band top and 4.64 eV below the conduction-band bottom. (0/−1) lies 3.46 eV above the valence-band top and 3.20 eV below the conduction-band bottom. (−1/−2) lies 6.22 eV above the valence-band top and 0.44 eV below the conduction-band bottom. (−2/−3) lies 6.51 eV above the valence-band top and 0.15 eV below the conduction-band bottom.", "At a charge of +2, with one unpaired electron and 83% of the atoms' spin on one Cr, it has 1 F at 1.74 Å and 4 O at 1.79 to 1.86 Å, where Y had 4 O at 2.23 to 2.28 Å and 3 F at 2.30 to 2.41 Å (of which 2 F are now 2.91 to 3.11 Å away), and lies 0.4 Å off the site, and one F atom has moved 1.0 Å towards the defect's site. At a charge of +1, with two unpaired electrons and 93% of the atoms' spin on one Cr, it has 4 O at 1.82 to 1.98 Å and 1 F at 1.82 Å, where Y had 4 O at 2.23 to 2.28 Å and 3 F at 2.30 to 2.41 Å (of which 2 F are now 2.89 to 3.16 Å away), and lies 0.5 Å off the site, and one F atom has moved 0.8 Å towards the defect's site. At a charge of 0, with three unpaired electrons and 97% of the atoms' spin on one Cr, it has 4 O at 1.96 to 2.02 Å and 1 F at 1.99 Å, where Y had 4 O at 2.23 to 2.28 Å and 3 F at 2.30 to 2.41 Å (of which 2 F are now 2.85 to 3.13 Å away), and lies 0.4 Å off the site. At a charge of −1, with four unpaired electrons and 97% of the atoms' spin on one Cr, it has 4 O at 2.01 Å, where Y had 4 O at 2.23 to 2.28 Å and 3 F at 2.30 to 2.41 Å (of which 3 F are now 3.03 to 3.25 Å away), and lies 0.7 Å off the site. At a charge of −2, with three unpaired electrons and 93% of the atoms' spin on one Cr, it has 4 O at 1.99 to 2.02 Å, where Y had 4 O at 2.23 to 2.28 Å and 3 F at 2.30 to 2.41 Å (of which 3 F are now 3.17 to 3.42 Å away), and lies 0.9 Å off the site.", "Formation energy, not settled: 2.25 eV with the Fermi level in mid-gap (−0.69 eV at the valence-band top and −1.53 eV at the conduction-band bottom), under the conditions of growth that favour the defect most, with chemical potentials, counted from the elements at 0 K, of 0.00 eV for Cr and −3.66 eV for Y, in equilibrium with solid YCrO₃ from the Materials Project and solid Y₃O₂F₅ (structure by analogy). Where the energy is below zero, the defect would form until it had moved the Fermi level.", "At a charge of −1 the defect can capture a hole from the valence-band top, which frees 3.46 eV. Its luminescence isn't settled, since its levels aren't, so these numbers are only for information. The atoms then move, by 5.0 amu^½ Å in mass-weighted distance, and give 1.37 eV to phonons, so the emission peaks at 2.09 eV. Of that relaxation, 0.42 eV is the correction for the cell's size, mostly for the ions' polarisation beyond it. The motion and its forces are only those within the cell. By the forces that set off that motion, the phonons' mean energy is 57 meV, and so the Huang–Rhys factor is 24. That makes the band 0.66 eV wide at half its height in the cold, and 0.73 eV at 300 K. The two states' parabolas cross 0.80 eV up, which is the classical barrier to capture without light. Any error in HSE06's gap passes into these energies.", "At a charge of +3, +2, +1 and −3 at least one starting structure didn't settle, or rearranged the whole cell, and is left out. Where Cr has a partly filled d or f shell, its levels are less sure, since r²SCAN misplaces such a shell. That near the conduction-band bottom, and at so high a charge, (−2/−3) may not lie in the gap at all, given the error of the correction for the cell's size.", "The remaining notes are on the crystal's structure and ground state.", "The crystal lies 6 meV per atom above another structure of this formula, a measured one (COD 2106385) in space group R-3m."]}, "run_times": {"this_property": ["Our DFT code, r²SCAN single point (12 atoms, 60 k-points): 8 s on 4 vCPUs (AMD EPYC).", "Our DFT code, HSE06 single point with band energies (12 atoms, 36 k-points, bands at 5 k-points): 42 s on 16 vCPUs (AMD EPYC).", "Our DFT code, r²SCAN single point with band energies (12 atoms, 126 k-points, bands at 4 k-points): 10 s on 4 vCPUs (AMD EPYC).", "Our DFT code, r²SCAN DFPT Γ-point phonons, permittivity and Born charges with their ground state (12 atoms, 60 k-points, further k-points of its own for the field's response): 19 s on 16 vCPUs (AMD EPYC).", "pydefect, finite-size charge corrections, 36 runs: 2 to 4 s each on 4 vCPUs, summing to 86 s.", "Its runs, timed or not, include those on the perfect crystal, and any on an element, but not those behind its hull of competing phases."]}}